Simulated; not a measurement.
{"formula": "Sr2CaAl", "space_group": "P4mm", "property": "plasma frequency and Fermi velocity", "method": {"name": "r²SCAN", "program": "The DFT code and BoltzTraP2 26.3.1", "known_error": "In our tests on 28 metals, its plasma frequencies missed the measured ones by 13% in the median and were mostly too high, most of all in the magnets Fe and FeSn, at 1.7 and 2.6 times the measured."}, "notes": ["BoltzTraP2 interpolated the bands from 455 irreducible k-points. The sums over the Fermi surface are at 300 K, without spin–orbit coupling. The plasma frequency is Drude's, unscreened. All electrons are taken to have one mean free path λ, which isn't calculated. Correlations that make electrons heavier are left out.", "These are the figures of the magnetic order that is given, and can change much with that order."], "caution": "The crystal's structure or ground state is in some doubt; see the notes after the results.", "values": {"plasma_frequency_eV": 2.68, "rms_fermi_velocity_1e5_m_per_s": 5.92, "resistivity_times_mean_free_path_1e-16_ohm_m2": 43.7, "lowest_plasma_frequency_eV": 0.35, "highest_plasma_frequency_eV": 3.27, "resistivity_times_mean_free_path_along_best_axis_1e-16_ohm_m2": 29.5, "resistivity_times_mean_free_path_along_worst_axis_1e-16_ohm_m2": null}, "structure": {"cell": {"a": 3.899, "c": 10.457}, "sites": [["Sr", "1a", 0, 0, 0], ["Sr", "1b", 0.5, 0.5, 0.3343], ["Ca", "1a", 0, 0, 0.639], ["Al", "1b", 0.5, 0.5, 0.8029]], "relaxed_in": "r²SCAN", "starting_structure": "a calculated one from the Alexandria database"}, "ground_state": {"method": "r²SCAN", "program": "dft", "energy_above_hull_meV_per_atom": 60, "magnetic_order": "antiferromagnetic"}, "notes_on_the_results": {"notes": ["The plasma frequency is 3.27 eV in the ab plane and 0.35 along c, with a root mean square of 2.68. On their own k-mesh, these sums have 0.31 states per eV and atom at the Fermi level.", "The resistivity times λ is 29.5 × 10⁻¹⁶ Ω m² in the ab plane and 1300 along c, with a harmonic mean of 43.7. A product of over 999 isn't given as a value, since it is only rough, and the k-mesh's noise can make it far too low.", "The remaining notes are on the crystal's structure and ground state.", "Only some starts reach its moments, and DFT often gives such a metal moments that the real one lacks, so this one's may not be real."]}, "run_times": {"this_property": ["r²SCAN single point with band energies, 7 runs (8 atoms, 324 k-points, spin-polarised): from 23 s (bands at 84 k-points) to 49 s (bands at 320 k-points) on 16 vCPUs (AMD EPYC), summing to 4.1 min.", "BoltzTraP2, band interpolation and Boltzmann transport, 4 runs (8 atoms, 12 bands): from 5 s (44 irreducible k-points) to 8 s (455 irreducible k-points) on 4 vCPUs (AMD EPYC), summing to 27 s.", "Together these used 67 vCPU-minutes."]}}